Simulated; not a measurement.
{"formula": "CsCoInF6", "space_group": "Imma", "property": "magnetic ground state among collinear orders", "method": {"name": "r²SCAN+U (U = 2.3 eV on Co)", "program": "dft", "known_error": "On oxides and halides with a U in our tests, it told rightly whether a magnet has a net moment or is an antiferromagnet in 158 of 184, missed measured ordered moments by 0.3 μB on average, and gave an order to 10 of 11 that really have none. Its competing phases and elements may have used any of our builds. Put on one zero, their energies agreed within 0.13 meV per atom in nine of ten, but about one magnetic run in fifty ended in another state."}, "notes": ["The moments are spins alone, and a site's is that within a sphere whose radius is about 0.4 of its atom's shortest bond.", "In our tests on five chlorides and bromides, the gap in r²SCAN with a U was up to 1.5 eV too narrow. We have tested no fluoride, whose gap may be several eV too narrow."], "caution": "Some of these results are doubtful; see the notes after them.", "structure": {"cell": {"a": 7.476, "b": 7.74, "c": 10.846}, "sites": [["Cs", "4e", 0, 0.25, 0.5926], ["Co", "4c", 0.25, 0.25, 0.25], ["In", "4a", 0, 0, 0], ["F", "4e", 0, 0.25, 0.31], ["F", "4e", 0, 0.25, 0.9215], ["F", "16j", 0.2038, 0.0618, 0.1195]], "relaxed_in": "r²SCAN+U (U = 2.3 eV on Co)", "starting_structure": "a calculated one from the Alexandria database"}, "values": {"magnetic_order": "antiferromagnetic", "kind_of_order_is_decided_in_this_method": true, "net_moment_μB_per_formula_unit": 0.0, "site_moments_μB": {"Co": [2.62, -2.62]}, "list_of_orders": [{"order": "the ground state's order (spins opposed in all of the Co–Co pairs at 3.74 Å and all at 6.66 Å)", "energy_meV_per_magnetic_atom": -7.6}, {"order": "spins opposed in all of the Co–Co pairs at 3.74 Å and half at 6.66 Å", "energy_meV_per_magnetic_atom": -7.4}, {"order": "spins opposed in all of the Co–Co pairs at 3.74 Å and none at 6.66 Å", "energy_meV_per_magnetic_atom": -7.2}, {"order": "spins opposed in half of the Co–Co pairs at 3.74 Å and half at 6.66 Å", "energy_meV_per_magnetic_atom": -3.8}, {"order": "parallel spins", "energy_meV_per_magnetic_atom": 0}]}, "ground_state": {"method": "r²SCAN+U", "program": "dft", "energy_above_hull_meV_per_atom": 0}, "notes_on_the_results": {"notes": ["By their coarse meshes of k-points, the list's energies can be several meV off.", "Spins are opposed in all of the Co–Co pairs at 3.74 Å. The spins form alternating (101) layers, 3.1 Å apart. The pairs that F bridges at over 140° are Co–F–Co at 3.74 Å (142°), all opposed.", "This is the lowest state found from eight collinear starts. The list's distances and energies, per Co, are from rougher runs with fewer k-points, on the structure relaxed from parallel spins. With the full k-points, and relaxed only where that promised a gain, this state lies 7.6 meV per Co below parallel spins. Relaxing this order promised next to no gain, so its structure is the one to which the parallel start relaxed. The list leaves out further states, from −0.4 up.", "The electrons with a U may settle in several states, and this is the lowest that a search found in this cell."]}}